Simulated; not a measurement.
{"formula": "Ba2SrBi2", "space_group": "Cmc2_1", "property": "refractive index and optical absorption", "method": {"name": "r²SCAN+rVV10 by independent particles, moved to HSE06's gap, without excitons, local fields, phonons or spin–orbit coupling", "program": "dft", "known_error": "In our tests on 54 crystals with direct gaps over 1.2 eV, it missed the refractive index measured below the gap by 3% on average, while Abbe numbers were about a quarter too high, and absorption near the edge was often only half the measured."}, "notes": ["If p, d or f levels of Bi form a band edge, spin–orbit coupling mixes them, which can shrink the spread between polarisations.", "The onsets share the error of HSE06's gap. In our tests on 56 compounds of Tl, Pb or Bi, HSE06 without spin–orbit coupling missed the measured gap by 0.5 eV on average, and was usually too wide.", "Coordinates of k are in the reciprocal axes of the conventional cell.", "The remaining notes are on the crystal's structure and ground state.", "Without spin–orbit coupling, the gap in r²SCAN+rVV10 of a compound of Pb, Bi or Po can be far wider than the real one, as it is in PbTe and Bi₂Te₃.", "With spin–orbit coupling a gap in r²SCAN+rVV10 is usually too narrow, so it needn't be nearer the real one than the gap without."], "caution": "Some of these results are doubtful; see the notes after them.", "structure": {"cell": {"a": 5.279, "b": 19.91, "c": 8.606}, "sites": [["Ba", "4a", 0, 0.0363, 0], ["Ba", "4a", 0, 0.2001, 0.3322], ["Sr", "4a", 0, 0.4014, 0.1591], ["Bi", "4a", 0, 0.1819, 0.7616], ["Bi", "4a", 0, 0.4365, 0.7822]], "relaxed_in": "r²SCAN+rVV10", "starting_structure": "a calculated one from the Alexandria database"}, "values": {"refractive_index_at_long_wavelengths": 2.95, "electronic_permittivity": 8.72, "refractive_index_at_589_nm": 3.97, "refractive_index_at_589_nm_by_polarisation": {"along a": 3.62, "along b": 4.07, "along c": 4.2}, "birefringence_at_long_wavelengths": 0.005, "birefringence_at_589_nm": 0.589, "abbe_number": null, "onset_of_direct_absorption_at_1_per_μm_eV": 1.38, "onset_above_band_gap_eV": 0.13, "onset_of_direct_absorption_at_10_per_μm_eV": 2.1, "direct_absorption_at_589_nm_per_μm": 10, "efficiency_of_an_ideal_solar_cell_0.5_μm_thick_by_direct_absorption_percent": 29.1}, "ground_state": {"method": "r²SCAN+rVV10", "program": "dft", "energy_above_hull_meV_per_atom": 34, "magnetic_order": "none"}, "notes_on_the_results": {"notes": ["Every transition is moved up by 0.23 eV, which makes the least direct gap 1.33 eV, as in HSE06. The band gap in HSE06 is 1.26 eV, and without phonons nothing is absorbed between the two.", "The transition across r²SCAN+rVV10's least direct gap, at the zone-boundary point k = (0, 1, 0), is allowed: its Kane energy 2|p|²/m is 1.75 eV, as a mean over polarisations (5.3 along a, 0.00 along b and 0.00 along c).", "Some polarisation reaches 1 per μm at 1.33 eV, and at 1.60 eV all of them do, a spread of 0.27 eV. By axis, it is first reached at 1.33 eV along a, 1.60 eV along b and 1.46 eV along c.", "Up to 8 eV, the mean ε₂, smoothed, has a peak of 13 at 2.7 eV.", "Light of 589 nm lies above the direct gap, so the index there is the real part of a complex one, which we haven't tested and which can change fast with the wavelength. The mean index rises by 0.0353 from 656 to 486 nm, for an Abbe number of 84.4, which doesn't count, since the crystal absorbs at or near those wavelengths.", "Sunlight (AM1.5G) offers 37.2 mA/cm² above the band gap of 1.26 eV, of which a film 500 nm thick on a mirror, with no reflection at its front, absorbs 32.9 by direct transitions. With only the radiative loss of a perfect absorber with that gap, a film's efficiency would be 29.1%.", "Spin–orbit coupling, which is left out, narrows the least direct gap by 0.38 eV, and may move the onsets by as much. A solar cell's efficiency could be far from this one."]}, "run_times": {"this_property": ["HSE06 single point with band energies (10 atoms, 40 k-points, bands at 2 k-points): 33 s on 32 vCPUs (AMD EPYC).", "r²SCAN+rVV10 single point with independent-particle optics, 2 runs (10 atoms, 48 k-points): 37 s (1 k-point for the optics, 49 empty bands) and 13 min (105 empty bands) on 4 vCPUs (AMD EPYC).", "Together these used 71 vCPU-minutes."]}}